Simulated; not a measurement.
{"formula": "Pb2V2O5(SeO3)2", "space_group": "P-1", "property": "an insulator's quasiparticle gap, as photoemission measures it", "method": {"name": "G₀W₀, starting from the crystal as relaxed in r²SCAN", "program": "dft", "settings": {"start": "r²SCAN"}, "as_run": ["G₀W₀ from r²SCAN, by the DFT code, on the structure that r²SCAN relaxed in the DFT code, with the screening's full dependence on frequency and without spin–orbit coupling or phonons."], "by_quantity": ["band gap, least direct gap: G₀W₀ from r²SCAN"], "in_general": "One step of many-body perturbation theory corrects a starting functional's band edges for screened exchange and correlation. Excitons, phonons and spin–orbit coupling, which usually lower absorption edges, are left out. Started from r²SCAN it averaged 0.1 eV above 24 simple solids' measured gaps, and started from HSE06 0.3, scattering by 0.2. Those tests extrapolated the basis, where this calculation takes the DFT code's correction for it, and their errors needn't hold where compact d or f levels form a band edge. The DFT code calculates the quasiparticle levels. Our own scripts extrapolate them in k-points, apply the DFT code's correction for the incomplete basis, interpolate the corrections onto the crystal's denser bands, and for heavy atoms may estimate spin–orbit coupling from its effect in r²SCAN."}, "notes": ["G₀W₀ from r²SCAN, by the DFT code, on the structure that r²SCAN relaxed in the DFT code, with the screening's full dependence on frequency and without spin–orbit coupling or phonons."], "caution": "Some of these results are doubtful; see the notes after them.", "structure": {"cell": {"a": 6.864, "b": 7.191, "c": 9.865, "alpha": 96.62, "beta": 93.55, "gamma": 95.54}, "sites": [["Pb", "2i", 0.1308, 0.4494, 0.2516], ["Pb", "2i", 0.1761, 0.1435, 0.8937], ["V", "2i", 0.333, 0.9433, 0.2474], ["V", "2i", 0.3403, 0.8387, 0.5507], ["Se", "2i", 0.3347, 0.661, 0.9525], ["Se", "2i", 0.3407, 0.4032, 0.5993], ["O", "2i", 0.119, 0.75, 0.9224], ["O", "2i", 0.1204, 0.7327, 0.532], ["O", "2i", 0.1345, 0.7827, 0.2253], ["O", "2i", 0.23, 0.3945, 0.7458], ["O", "2i", 0.2575, 0.1216, 0.1764], ["O", "2i", 0.2659, 0.471, 0.0364], ["O", "2i", 0.3328, 0.0226, 0.4328], ["O", "2i", 0.3666, 0.9745, 0.7078], ["O", "2i", 0.4472, 0.7008, 0.3709], ["O", "2i", 0.4512, 0.819, 0.0893], ["O", "2i", 0.4609, 0.6306, 0.6261]], "relaxed_in": "r²SCAN", "starting_structure": "a measured one from the Crystallography Open Database"}, "values": {"band_gap_by_G₀W₀_from_r²SCAN_in_eV": 4.04, "least_direct_gap_by_G₀W₀_from_r²SCAN_in_eV": 4.06, "excess_of_the_least_direct_gap_over_the_band_gap_by_G₀W₀_from_r²SCAN_in_eV": 0.03}, "notes_on_the_results": {"notes": ["Band gap by G₀W₀: 4.04 eV, indirect, from a point near k = (0.32, 0.12, −0.44) to the zone-boundary point k = (0.5, −0.5, 0.5). The least direct gap is 4.06 eV, at a point near k = (0.45, 0.34, −0.57). Other k-points, in another valley or along a flat band, lie so near an edge in energy that whether the gap is direct is too close to tell. Taken at face value, the valence band is 0.03 eV lower at a point near k = (0.4, −0.5, 0.25) than at a point near k = (0.32, 0.12, −0.44), and the conduction band is 0.01 eV higher at the zone-boundary point k = (0, 0.5, −0.5) than at the zone-boundary point k = (0.5, −0.5, 0.5). Here k is in the reciprocal axes of the conventional cell.", "In r²SCAN, G₀W₀'s two edge states lie 2.66 eV apart. With bare exact exchange in place of r²SCAN's exchange and correlation they would lie 13.7 eV apart, so screening takes back 9.7 eV. The quasiparticles' weights Z are 0.76 at the top and 0.72 at the bottom.", "Convergence: 16 k-points, with the screening and the empty bands cut off at 100 eV, give an unconverged 4.28 eV between the final edge states. Extrapolating the mesh, from 6 and 16 points, changes that by +0.01 eV. The DFT code's own correction for the incomplete basis, taken from two further runs on that finer mesh, one without it and one with it and with the program's own choice of bands and screening cutoff, changes those states' separation by −0.25 eV. An edge lies between the mesh's points, where the correction is interpolated. The numerical error is about ±0.25 eV, mostly from the basis. That error's share from the basis isn't measured for this crystal, but is taken as 40% of the correction, and at least 0.25 eV.", "The compact d levels of V converge very slowly with the basis in GW, so where they form a band edge, the gap rests on the DFT code's correction for that basis, and may be off by a few tenths of an eV. But its accuracy isn't established for V, where the error may be larger. Spin–orbit coupling changes r²SCAN's gap by under 0.02 eV."], "on_the_method": {"caveats": ["The compact d levels of V converge very slowly with the basis in GW, so where they form a band edge, the gap rests on the DFT code's correction for that basis, and may be off by a few tenths of an eV. But its accuracy isn't established for V, where the error may be larger.", "An edge lies between the mesh's points, where the correction is interpolated. The numerical error is about ±0.25 eV, mostly from the basis. That error's share from the basis isn't measured for this crystal, but is taken as 40% of the correction, and at least 0.25 eV."], "uncertainty_of_the_calculation": {"band gap": "0.25 eV"}}}, "run_times": {"this_calculation": ["G₀W₀@r²SCAN quasiparticle energies with their ground state (34 atoms, 6 k-points, 1,242 bands, 100 eV screening cutoff): 31 s on 16 vCPUs (AMD EPYC).", "G₀W₀@r²SCAN quasiparticle energies with their ground state (34 atoms, 16 k-points, 1,242 bands, 100 eV screening cutoff): 64 s on 60 vCPUs (AMD EPYC).", "G₀W₀@r²SCAN quasiparticle energies without the basis correction, with their ground state (34 atoms, 16 k-points, 1,242 bands, 100 eV screening cutoff): 90 s on 16 vCPUs (Intel Xeon).", "G₀W₀@r²SCAN quasiparticle energies with the basis correction, with their ground state (34 atoms, 16 k-points, 809 bands, 100 eV screening cutoff): 85 s on 16 vCPUs (Intel Xeon).", "r²SCAN single point with band energies, 2 runs (34 atoms, 24 k-points): 9 s (bands at 5 k-points) and 18 s (bands at 6 k-points) on 16 vCPUs (AMD EPYC).", "r²SCAN+SOC single point with band energies (34 atoms, 24 k-points, with a search for the band edges over many further k-points): 1.7 min on 16 vCPUs (Intel Xeon).", "Together these used 2.6 vCPU-hours."]}}